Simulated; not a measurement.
{"material": "amorphous Zn₅₀Ge₂₆In₁₃Sn₁₁ oxide", "nominal_atomic_percent": {"Ge": 10.68, "In": 5.34, "O": 58.93, "Sn": 4.52, "Zn": 20.53}, "how_its_cells_were_made": "The learned potential PET-MAD-S 1.6 cooled 6 melts of about 100 atoms (starting temperature 3300 to 3700 K) at 72 to 82 K/ps, with its pressure corrected to DFT's, to 45% of their starting temperature, and then to 300 K in a few ps. VASP, in r²SCAN+rVV10 without spin, then relaxed each glass's atoms and volume at 0 K. Springs kept the hot anions from pairing. So fast a quench leaves more disorder than a real glass has, and the composition may really crystallise or unmix.", "cell": "Number 5 of 6. One cell's values scatter about the glass's.", "atoms_in_the_cell": {"Ge": 11, "In": 4, "O": 58, "Sn": 5, "Zn": 20}, "structure": {"method": "A learned potential's quench, last relaxed in r²SCAN+rVV10 by our DFT code.", "cubic_cell_side_angstrom": 10.6, "positions_angstrom": {"Ge": [[2.08, 7.67, 0.19], [3.73, 5.94, 6.21], [3.62, 9.75, 1.66], [7.35, 7.49, 2.45], [3.88, 5.43, 9.45], [5.7, 5.14, 2.71], [6.33, 1.54, 0.82], [0.37, 6.06, 7.04], [4.7, 0.82, 6.39], [0.33, 1.06, 6.73], [6.23, 10.37, 3.51]], "In": [[6.07, 8.73, 6.51], [5.74, 3.28, 7.85], [7.99, 5.42, 5.21], [6.6, 6.34, 8.13]], "O": [[7.03, 4.67, 7.01], [2.71, 8.25, 1.78], [4.17, 1.83, 7.84], [3.21, 1.06, 5.45], [9.3, 9.6, 9.57], [4.95, 2.21, 0.01], [6.6, 4.29, 3.95], [9.49, 4.64, 0.53], [4.33, 6.4, 8.02], [5.77, 6.9, 3.17], [8.58, 6.59, 3.37], [8.09, 6.0, 9.45], [6.78, 5.57, 1.39], [2.16, 8.48, 4.65], [7.55, 7.19, 6.33], [9.35, 1.41, 7.43], [1.12, 10.22, 7.3], [2.3, 1.61, 10.13], [10.34, 7.48, 7.87], [3.44, 6.42, 0.21], [1.05, 9.5, 0.15], [6.15, 1.85, 6.32], [4.22, 4.35, 2.18], [4.79, 9.32, 2.89], [10.35, 8.84, 2.63], [7.9, 0.91, 4.08], [3.42, 5.81, 4.34], [1.87, 3.28, 4.46], [10.25, 6.15, 5.43], [7.91, 8.07, 0.92], [4.24, 9.85, 7.24], [4.26, 9.91, 0.03], [2.07, 6.07, 6.78], [4.2, 4.26, 6.49], [7.67, 2.95, 9.07], [9.57, 3.67, 3.07], [2.56, 0.5, 2.18], [9.93, 9.04, 5.17], [2.36, 8.15, 9.1], [0.92, 6.06, 2.95], [0.24, 1.07, 4.92], [7.2, 0.39, 10.47], [1.69, 3.42, 1.67], [7.49, 9.13, 3.33], [5.55, 4.72, 9.54], [7.39, 2.86, 1.34], [10.28, 0.99, 2.22], [5.54, 10.28, 5.11], [0.46, 6.98, 0.3], [5.76, 1.06, 2.43], [6.08, 8.3, 8.74], [1.21, 2.5, 7.19], [10.47, 4.75, 8.13], [10.36, 1.99, 10.25], [8.96, 3.57, 5.65], [7.7, 9.88, 6.98], [4.6, 7.44, 5.76], [2.78, 4.11, 9.43]], "Sn": [[0.42, 7.64, 4.13], [2.37, 4.67, 3.09], [1.02, 0.74, 0.74], [9.56, 10.37, 3.69], [7.55, 4.39, 10.54]], "Zn": [[10.53, 3.27, 4.68], [8.82, 3.62, 7.58], [8.81, 1.0, 9.41], [3.95, 0.87, 9.49], [9.84, 8.61, 0.7], [2.55, 9.52, 6.18], [2.82, 2.98, 6.3], [7.42, 9.1, 9.85], [9.76, 5.48, 2.25], [10.0, 5.96, 9.69], [1.16, 2.99, 9.08], [9.01, 8.5, 6.82], [3.92, 7.75, 3.89], [7.83, 2.84, 3.39], [2.12, 1.37, 3.87], [3.3, 3.12, 0.57], [7.86, 1.01, 6.17], [0.52, 9.11, 8.8], [10.22, 3.02, 1.37], [4.2, 8.6, 8.96]]}}, "density": {"method": "The volume that VASP's r²SCAN+rVV10 gave after the learned potential's quench.", "known_error": "It was 4% from the measured density (root mean square) in 45 oxide glasses and dense films.", "g_per_cm3": 5.7}, "thermal_conductivity": {"method": "Calculated by the harmonic theory of Allen and Feldman, in r²SCAN+rVV10 without spin, by our plane-wave PAW DFT code. That relaxed the cell's atoms again at its volume, to 0.003 eV/Å, and found its force constants by perturbation theory, at 500 eV and Γ. They were interpolated to 4×4×4 wavevectors, with the long-ranged forces of the Born charges. A mode's diffusivity sums its couplings to the others by the heat flux, and we gave that sum's delta function a Gaussian's standard deviation of 1 meV, which is four spacings of the lower half of the modes. The modes have Bose–Einstein statistics, and the structure is frozen at every temperature. Anharmonicity, the long free paths of sound waves, any electrons' heat and a film's interfaces are left out.", "known_error": "It usually reads low, and it failed its check on films. For about 55 bulk oxide glasses at room temperature, it gave a median 0.8 of the measured value, and 0.65 to 1.1 for eight in ten. About a quarter of those were measured as diffusivities, which we multiplied by our own heat capacities. For 19 oxide and nitride films the median was 0.8 too, but that range was 0.5 to 1.6, and it predicted the changes between one laboratory's films no better than assuming none. In–Zn and In–Ga–Zn oxides read 0.45 to 0.75, and no oxide of Hf or Zr could be checked. Other temperatures are nearly unchecked, and the cold values can be much lower still, as Si₃N₄'s was at 100 K.", "at_300_k_w_per_m_k": 0.785, "along_x_y_and_z_at_300_k_w_per_m_k": [0.77, 0.805, 0.779], "by_temperature_w_per_m_k": {"100 K": 0.457, "150 K": 0.595, "200 K": 0.684, "250 K": 0.744, "300 K": 0.785, "400 K": 0.835, "500 K": 0.862, "600 K": 0.878}}, "dielectric_response": {"method": "Perturbation theory in r²SCAN+rVV10 by our DFT code, on a shifted 2×2×2 mesh, with the ions' part from the harmonic modes at Γ. One soft mode can dominate that part in a cell.", "known_error": "These weren't themselves checked against measurements. In 356 oxide cells both constants were a median 2% above those of a method in VASP, whose static constant erred by about 25% against measured oxides. That one was 1.6 to 1.8 times too high for five of nine films with much La or Zr, and only 0.4 to 0.6 of the four highest measured constants, those of Nb₂O₅, SrTa₂O₆, LaLuO₃ and a bismuth borate.", "electronic_dielectric_constant": 3.94, "static_dielectric_constant": 15.1, "mean_born_charges_e": {"Ge": 3.51, "In": 3.23, "O": -1.99, "Sn": 3.91, "Zn": 2.21}}, "run_times": ["r²SCAN+rVV10 relaxation, perturbation theory with a field and Allen–Feldman sums in our DFT code (98 atoms): 672 s on 16 vCPUs (AMD EPYC)."]}